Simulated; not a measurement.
{"formula": "Ba3AlP3", "space_group": "Pnma", "property": "effective masses", "method": {"name": "r²SCAN+rVV10 without spin–orbit coupling or phonons, as the bare bands' conductivity masses, averaged over each edge's carriers at 300 K", "program": "The DFT code and BoltzTraP2 26.3.1", "known_error": "In our tests against HSE06 with spin–orbit coupling, r²SCAN's mean masses were 8% off for the electrons of 12 semiconductors and 13% off for the holes of nine, which were mostly too light."}, "notes": ["A carrier's mass is the harmonic mean over directions.", "The distance to the next band is the least at one k-point, among the states within 0.1 eV of the edge.", "Coordinates of k are in the reciprocal axes of the conventional cell."], "caution": "The crystal's structure or ground state is in some doubt; see the notes after the results.", "structure": {"cell": {"a": 13.628, "b": 4.409, "c": 13.87}, "sites": [["Ba", "4c", 0.0864, 0.25, 0.1055], ["Ba", "4c", 0.2756, 0.25, 0.3038], ["Ba", "4c", 0.3692, 0.25, 0.9977], ["Al", "4c", 0.0582, 0.25, 0.7069], ["P", "4c", 0.0296, 0.25, 0.3411], ["P", "4c", 0.0813, 0.25, 0.8773], ["P", "4c", 0.2199, 0.25, 0.6318]], "relaxed_in": "r²SCAN+rVV10", "starting_structure": "a guess, made by putting other elements into a known structure and scaling its cell"}, "values": {"electron_mass_mₑ": 0.41, "electron_masses_by_direction_mₑ": {"along b": 0.22, "along a": 0.64, "along c": 0.84}, "electron_density_of_states_mass_mₑ": 0.48, "effective_density_of_conduction_states_at_300_K_per_cm3": 8.3e+18, "conduction_bottom_at": "Γ", "distance_to_the_next_conduction_band_eV": 0.28, "hole_mass_mₑ": 1.4, "hole_masses_by_direction_mₑ": {"along b": 0.64, "along c": 1.9, "along a": 7.3}, "hole_density_of_states_mass_mₑ": 3.5, "effective_density_of_valence_states_at_300_K_per_cm3": 1.7e+20, "valence_top_at": "near k = (0.23, 0.15, 0)", "distance_to_the_next_valence_band_eV": 0.0}, "ground_state": {"method": "r²SCAN+rVV10", "program": "dft", "energy_above_hull_meV_per_atom": 39, "magnetic_order": "none"}, "notes_on_the_results": {"notes": ["The remaining notes are on the crystal's structure and ground state.", "The crystal's relaxation moved far from the starting structure.", "The crystal lies 39 meV per atom above another structure of this formula, a measured one (COD 1540504) in space group Cmce.", "At its size, the gap in r²SCAN+rVV10 is typically 20 to 40% too narrow, by our tests, and can be under half the real one."]}, "run_times": {"this_property": ["r²SCAN+rVV10 single point with band energies, 7 runs (28 atoms, 32 k-points): from 14 s (bands at 1 k-point) to 98 s (bands at 320 k-points) on 16 vCPUs (Intel Xeon), summing to 7.6 min.", "BoltzTraP2, band interpolation and Boltzmann transport (28 atoms, 11 bands, 613 irreducible k-points): 11 s on 4 vCPUs (AMD EPYC).", "Together these used 2.0 vCPU-hours."]}}